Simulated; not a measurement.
{"formula": "Cu3NbSe4", "space_group": "P-43m", "property": "second-order optical susceptibility", "method": {"name": "r²SCAN perturbation theory to third order, for the electrons at low frequency with the ions held", "program": "The DFT code, with our own scripts for the figures over directions", "known_error": "In our tests on 17 crystals with gaps over 1.5 eV in r²SCAN, a main entry was typically 15% from the one measured with infrared light and at worst 3 times it, in NaNO₂, and small entries were far rougher."}, "notes": ["The response has local fields but no excitons, and keeps r²SCAN's own gap, which is about 1.5 eV on its k-mesh, though a mesh can miss the band edges.", "d is half of χ⁽²⁾, in Voigt's notation with x, y and z along a, b and c. Symmetry, and Kleinman's at low frequency, gives the entries that aren't listed, and all change sign in the inverted crystal.", "A powder's d is Kurtz and Perry's root mean square over orientations, which ignores phase matching. The largest d is a size, without its sign.", "Copper's filled 3d levels lie too high in r²SCAN, which often makes the gap far too narrow, so the electrons' response may be several times too large.", "A direction in square brackets is a lattice vector's.", "The remaining notes are on the crystal's structure and ground state.", "r²SCAN puts Cu's and Ag's filled d levels too high, so such a compound's gap is typically 0.6 to 1.1 eV too narrow, and can close."], "structure": {"cell": {"a": 5.663}, "sites": [["Cu", "3c", 0, 0.5, 0.5], ["Nb", "1b", 0.5, 0.5, 0.5], ["Se", "4e", 0.2505, 0.2505, 0.2505]], "relaxed_in": "r²SCAN", "starting_structure": "a calculated one from the Materials Project"}, "values": {"powder_d_pm_per_V": 9.36, "largest_d_with_pump_and_harmonic_polarised_alike_pm_per_V": 12.8, "light_polarised_for_that_d": "along [111]", "d_pm_per_V": {"d14": -11.1}, "refractive_index": 2.635, "miller_ratio_pm_per_V": 0.045}, "ground_state": {"method": "r²SCAN", "program": "dft", "energy_above_hull_meV_per_atom": 0, "magnetic_order": "none"}, "notes_on_the_results": {"notes": ["Miller's ratio is the powder's d over the cube of the mean linear susceptibility. The run bounds its own numerical error at 0.02 pm/V in an entry of d."]}, "run_times": {"this_property": ["r²SCAN DFPT Raman tensors and χ⁽²⁾ with their ground state (8 atoms, 4×4×4 k-mesh, further k-points of its own for the field's response): 27 s on 16 vCPUs (AMD EPYC)."]}}